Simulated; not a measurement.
{"formula": "Fe2Rh3Ir3", "space_group": "Pmmm", "property": "altermagnetism and spin splitting", "method": {"name": "r²SCAN", "program": "dft", "known_error": "Its classing of a given order agreed with a second analysis for all 137 antiferromagnets in our tests, so it is as sure as the calculated order and structure."}, "notes": ["In the calculated order, spins are opposed in half of the Fe–Fe pairs at 3.79 Å and in 2/3 at 5.36 Å. The real crystal's pattern can be another.", "The values leave out spin–orbit coupling.", "The remaining notes are on the crystal's structure and ground state.", "r²SCAN puts the magnetic metals Cr, Fe and Co too low in energy beside many of their compounds, so one that has been made can seem unstable, most of all where that element is among its competing phases.", "r²SCAN can give a metal moments that are too large, or that the real one lacks, and can choose the wrong order."], "structure": {"cell": {"a": 3.782, "b": 3.797, "c": 7.576}, "sites": [["Fe", "2q", 0, 0, 0.2496], ["Rh", "1e", 0, 0.5, 0], ["Rh", "2t", 0.5, 0.5, 0.2493], ["Ir", "1b", 0.5, 0, 0], ["Ir", "1d", 0.5, 0, 0.5], ["Ir", "1g", 0, 0.5, 0.5]], "relaxed_in": "r²SCAN", "starting_structure": "a calculated one from the Alexandria database"}, "values": {"is_altermagnet": false, "largest_spin_moment_within_a_sphere_μB": 3.28}, "ground_state": {"method": "r²SCAN", "program": "dft", "energy_above_hull_meV_per_atom": 31, "magnetic_order": "antiferromagnetic"}, "notes_on_the_results": {"notes": ["It isn't an altermagnet, since a translation takes one spin's atoms to the other's, which makes the two spins' bands the same at every k-point. None of the orders that were searched is one."]}}